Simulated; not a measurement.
{"material": "LuCoGa5", "space_group": "P4/mmm (123)", "method": "Plane-wave PAW DFT in our DFT code, on a perfect, fully ordered crystal, which may really be disordered, or stable only at another pressure or temperature. The main method, r²SCAN, relaxed it at 0 K within its space group, and searched its primitive cell for a lower electronic or magnetic state. Its Fermi surface is in r²SCAN, PBEsol, LAK (the meta-GGA of Lebeda, Aschebrock and Kümmel), HSE06 and r²SCAN with spin–orbit coupling, all from that structure and any moments, with no further search. Spin–orbit coupling is left out unless it's named. The interpolated bands were cut into sheets at a row of energies, for a thermal mean at 295 K, and Chambers's formula was summed over the electrons' semiclassical orbits on them, without magnetic breakdown. Except in any section on phonons, the scattering isn't calculated. Every state is assumed to have either the same mean free path λ or the same relaxation time, whose size then cancels from the weak-field Hall coefficient.", "definitions": "The Hall tensor R is that of E = (R B) × J, and is negative for electrons. Its mean is a third of its trace. The Hall density is 1/|eR|, from that mean, and counts the carriers only for a single round pocket. ρλ is the resistivity times an equal path, and its mean is that of the mean conductivity. The Hall mobility is the size of the mean R over the mean resistivity, so in an anisotropic metal it mixes directions. It's left out where the anisotropy is extreme, or puts it above the mobility for every choice of axes. The ballistic conductance is per area of the named plane. x lies along a, y in the plane of a and b, and z at right angles to both.", "tests": "Our tests, as shares of a Hall tensor's largest component (or of 0.5e-10 m³/C, if that is more), for assumed scattering: in the main method, finer meshes and sheets moved about 4,000 metals' tensors at 0 K by a median 0.3%, about one in 100 by over 10%, and the worst by 56%. Our own sum over the triangles stands in for the orbits where the usual sheets failed, where ρλ differs over tenfold between directions, or where the tensors at 0 and 295 K lie very far apart. In PBEsol, VASP with BoltzTraP2 repeated 131 cells of up to 8 atoms within a median 2.5% for equal paths and 5% for equal times, though a tenth were over about 20% off, and the worst 73%. The finer settings moved the mean transverse magnetoresistance at 100 T nm by a median 0.3% of itself and up to 20%, where it's over 0.001%. HSE06's k-mesh is twice as coarse as the others', and neither it nor the phonons' meshes were tested.", "lab_check": "Our Hall coefficients missed their lab check, which was fixed beforehand for equal paths. In 15 nonmagnetic compounds at room temperature, two of them silicides and none an aluminide, the main method's differed from the measured ones by a median 59%, with one sign wrong, and 5 of 14 elements' signs were wrong too. For equal times the compounds' differed by 57%, with no sign wrong. With the phonons' own scattering they differed by 39%, with no sign wrong, in the 14 that gave a value. Most of the measurements are of films or were read off figures, and three doubtful ones were left out. Other studies of three of our worst misses, which we looked for only afterwards, differ from those used by up to tenfold and lie nearer to ours, so these figures may overstate our errors up to twofold.", "doubts": ["Some of these results are doubtful; see the notes after them."], "with_the_phonons'_scattering": "Its phonons weren't calculated, so its stability is unchecked too.", "Hall_coefficient_at_295_K_for_assumed_scattering_1e-10_m3_C": {"r²SCAN": {"equal_mean_free_paths": {"field along a": 2.64, "field along c": -2.35, "mean": 0.978}, "equal_relaxation_times": {"field along a": 0.894, "field along c": -2.74, "mean": -0.316}}, "PBEsol": {"equal_mean_free_paths": {"field along a": 1.77, "field along c": -2.32, "mean": 0.407}, "equal_relaxation_times": {"field along a": 0.815, "field along c": -2.6, "mean": -0.323}}, "LAK": {"equal_mean_free_paths": {"field along a": 2.39, "field along c": -1.8, "mean": 0.99}, "equal_relaxation_times": {"field along a": 1.3, "field along c": -2.52, "mean": 0.028}}, "HSE06": {"equal_mean_free_paths": {"field along a": 2.92, "field along c": -2.26, "mean": 1.2}, "equal_relaxation_times": {"field along a": 1.21, "field along c": -2.78, "mean": -0.123}}, "r²SCAN with spin–orbit coupling": {"equal_mean_free_paths": {"field along a": 3.21, "field along c": -2.59, "mean": 1.28}, "equal_relaxation_times": {"field along a": 1.12, "field along c": -2.86, "mean": -0.208}}}, "its_mean_for_equal_paths": {"sign": "All 5 methods with a value have it positive, though they share that assumption.", "range_across_methods_1e-10_m3_C": 0.873, "as_percent_of_their_mean_size": 90.0, "equal_times_give_the_opposite_sign_in": ["r²SCAN", "PBEsol", "HSE06", "r²SCAN with spin–orbit coupling"]}, "from_that_mean": {"LAK": {"sign": "as of holes", "Hall_density_1e22_per_cm3": 6.3, "Hall_density_per_atom": 1.03, "Hall_mobility_for_each_nm_of_path_cm2_V_s": 0.577}}, "by_band_in_r²SCAN_for_equal_paths": {"about": "The bands near the Fermi level, upwards in energy, but for those with next to no part. Two that a screw axis sticks together on a face of the zone count as one.", "bands": [{"percent_of_the_conductivity": 0.6, "part_of_the_mean_Hall_coefficient_1e-10_m3_C": 0.464}, {"percent_of_the_conductivity": 33.0, "part_of_the_mean_Hall_coefficient_1e-10_m3_C": 2.51}, {"percent_of_the_conductivity": 40.0, "part_of_the_mean_Hall_coefficient_1e-10_m3_C": -1.37}, {"percent_of_the_conductivity": 26.5, "part_of_the_mean_Hall_coefficient_1e-10_m3_C": -0.629}]}, "magnetoresistance": {"about": "The rise of the resistivity in a field, in % and to no finer than 0.001, for equal paths. It depends only on the field times the path. A mean is over fields and currents along x, y and z. These values have no lab check.", "transverse_mean": {"r²SCAN": {"100 T nm": 1.6, "1000 T nm": 41.0}, "PBEsol": {"100 T nm": 1.6, "1000 T nm": 41.0}, "LAK": {"100 T nm": 1.5, "1000 T nm": 40.0}, "HSE06": {"100 T nm": 1.5, "1000 T nm": 40.0}, "r²SCAN with spin–orbit coupling": {"100 T nm": 1.4, "1000 T nm": 38.0}}, "longitudinal_mean": {"r²SCAN": {"100 T nm": 0.41, "1000 T nm": 9.2}, "PBEsol": {"100 T nm": 0.41, "1000 T nm": 9.1}, "LAK": {"100 T nm": 0.45, "1000 T nm": 10.0}, "HSE06": {"100 T nm": 0.39, "1000 T nm": 9.3}, "r²SCAN with spin–orbit coupling": {"100 T nm": 0.36, "1000 T nm": 8.9}}, "in_r²SCAN_at_100_T_nm": {"field along x": {"current along x": 0.31, "current along y": 0.98, "current along z": 3.0}, "field along y": {"current along x": 0.98, "current along y": 0.31, "current along z": 3.0}, "field along z": {"current along x": 0.74, "current along y": 0.74, "current along z": 0.62}}}, "Fermi_surface": {"r²SCAN": {"rho_lambda_1e-16_ohm_m2": {"along a": 13.8, "along c": 26.4, "mean": 16.4}, "mean_speed_1e5_m_s": 7.88, "ballistic_conductance_1e15_S_m2": {"(001)": 0.334, "(100)": 0.484, "(110)": 0.523, "(101)": 0.465, "(111)": 0.497}}, "PBEsol": {"rho_lambda_1e-16_ohm_m2": {"along a": 13.4, "along c": 23.7, "mean": 15.7}, "mean_speed_1e5_m_s": 7.58, "ballistic_conductance_1e15_S_m2": {"(001)": 0.363, "(100)": 0.498, "(110)": 0.541, "(101)": 0.486, "(111)": 0.517}}, "LAK": {"rho_lambda_1e-16_ohm_m2": {"along a": 14.1, "along c": 30.7, "mean": 17.2}, "mean_speed_1e5_m_s": 7.88, "ballistic_conductance_1e15_S_m2": {"(001)": 0.301, "(100)": 0.474, "(110)": 0.508, "(101)": 0.445, "(111)": 0.48}}, "HSE06": {"rho_lambda_1e-16_ohm_m2": {"along a": 13.7, "along c": 26.4, "mean": 16.3}, "mean_speed_1e5_m_s": 9.27, "ballistic_conductance_1e15_S_m2": {"(001)": 0.339, "(100)": 0.489, "(110)": 0.526, "(101)": 0.467, "(111)": 0.499}}, "r²SCAN with spin–orbit coupling": {"rho_lambda_1e-16_ohm_m2": {"along a": 14.1, "along c": 26.2, "mean": 16.6}, "mean_speed_1e5_m_s": 7.82, "ballistic_conductance_1e15_S_m2": {"(001)": 0.333, "(100)": 0.476, "(110)": 0.515, "(101)": 0.458, "(111)": 0.49}}}, "at_0_K": {"Hall_coefficient_1e-10_m3_C": {"r²SCAN": {"equal_mean_free_paths": {"field along a": 2.79, "field along c": -2.25, "mean": 1.11}, "equal_relaxation_times": {"field along a": 0.919, "field along c": -2.74, "mean": -0.301}}}, "largest_change_of_a_component_with_finer_meshes_and_sheets_in_r²SCAN": {"equal_mean_free_paths": {"1e-10_m3_C": 0.009, "percent_of_the_largest_component": 0.3}, "equal_relaxation_times": {"1e-10_m3_C": 0.003, "percent_of_the_largest_component": 0.1}}}, "copper_calculated_likewise": {"Hall_coefficient_at_295_K_1e-10_m3_C": {"with_the_phonons'_scattering": {"r²SCAN": -0.399, "PBEsol": -0.389, "RPBE": -0.477}, "equal_mean_free_paths": {"r²SCAN": -0.357, "PBEsol": -0.358, "LAK": -0.35, "HSE06": -0.375}, "equal_relaxation_times": {"r²SCAN": -0.452, "PBEsol": -0.453, "LAK": -0.444, "HSE06": -0.472}}, "transverse_magnetoresistance_at_100_T_nm_percent": {"r²SCAN": 0.027, "PBEsol": 0.027, "LAK": 0.027, "HSE06": 0.028}}, "structure_in_r²SCAN": {"conventional_cell": {"lengths_A": [4.1431, 4.1431, 6.6637], "angles_deg": [90.0, 90.0, 90.0]}, "primitive_vectors_A": [[4.1431, 0.0, 0.0], [0.0, 4.1431, 0.0], [0.0, 0.0, 6.6637]], "fractional_sites": [["Lu", 0.0, 0.0, 0.0], ["Co", 0.0, 0.0, 0.5], ["Ga", 0.5, 0.5, 0.0], ["Ga", 0.0, 0.5, 0.3086], ["Ga", 0.5, 0.0, 0.3086], ["Ga", 0.0, 0.5, 0.6914], ["Ga", 0.5, 0.0, 0.6914]]}, "notes_on_the_results": {"doubts": ["The mean Hall coefficient's sign depends on the scattering: r²SCAN's for equal paths is the opposite of that for equal times, and so may be wrong.", "In r²SCAN its bands' parts of the mean Hall coefficient for equal paths nearly cancel, so unequal scattering could change even its sign."]}, "run_times": ["r²SCAN relaxation of the crystal, with a search for lower electronic states, in our DFT code (7 atoms): 75 s on 32 vCPUs (AMD EPYC).", "r²SCAN Fermi sheets at 295 K, with their orbits in a magnetic field, in our DFT code (7 atoms): 213 s on 16 vCPUs (Intel Xeon).", "r²SCAN Fermi sheets at 0 K, with their orbits in a magnetic field, in our DFT code, 2 runs (7 atoms): 32 s each on 16 vCPUs (AMD EPYC, Intel Xeon).", "PBEsol Fermi sheets at 295 K, with their orbits in a magnetic field, in our DFT code (7 atoms): 135 s on 16 vCPUs (AMD EPYC).", "LAK Fermi sheets at 295 K, with their orbits in a magnetic field, in our DFT code (7 atoms): 91 s on 16 vCPUs (AMD EPYC).", "HSE06 Fermi sheets at 295 K, with their orbits in a magnetic field, in our DFT code (7 atoms): 300 s on 16 vCPUs (Intel Xeon).", "r²SCAN with spin–orbit coupling Fermi sheets at 295 K, with their orbits in a magnetic field, in our DFT code (7 atoms): 141 s on 16 vCPUs (AMD EPYC)."]}